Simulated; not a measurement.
{"formula": "Ba10CuRu4O20", "space_group": "I4/m", "property": "magnetic ground state among collinear orders", "method": {"name": "r²SCAN", "program": "dft", "known_error": "On oxides and halides that come out as metals without a U in our tests, it told rightly whether a magnet has a net moment or is an antiferromagnet in 25 of 44, and gave moments to 32 of 38 that have no magnetic order. Its competing phases and elements may have used any of our builds. Put on one zero, their energies agreed within 0.13 meV per atom in nine of ten, but about one magnetic run in fifty ended in another state."}, "notes": ["The moments are spins alone, and a site's is that within a sphere whose radius is about 0.4 of its atom's shortest bond. That holds only a third to three quarters of a 4d or 5d ion's spin.", "A label such as O1 counts that element's sites, in the structure's order.", "r²SCAN binds monovalent Cu in oxides too weakly against divalent Cu and the metal, by about 0.1 eV for each Cu atom in our test against measurement. So it makes Cu₂O unstable against CuO and Cu, though the real one is stable.", "Without a U, r²SCAN can turn an insulating oxide or halide with moments into a metal.", "r²SCAN can give a metal moments that are too large, or that the real one lacks, and can choose the wrong order."], "caution": "Some of these results are doubtful; see the notes after them.", "values": {"magnetic_order": "ferromagnetic", "kind_of_order_is_decided_in_this_method": false, "net_moment_μB_per_formula_unit": 11.0, "magnetisation_T": 0.24, "site_moments_μB": {"Cu": 0.61, "Ru": [1.33, 1.26], "O1": 0.17, "O2": 0.11, "O3": [0.17, 0.13], "O4": 0.17, "O5": [0.15, 0.1]}, "spin_polarisation_at_fermi_level_percent": -100, "whole_band_gap_of_the_insulating_spin_eV": 1.44, "list_of_orders": [{"order": "parallel spins", "energy_meV_per_magnetic_atom": 0}, {"order": "spins opposed in none of the Ru–Ru pairs at 4.05 Å, none of the Cu–Ru pairs at 4.07 Å and all at 7.18 Å", "energy_meV_per_magnetic_atom": 2.5}, {"order": "spins opposed in 1/3 of the Ru–Ru pairs at 4.05 Å, half of the Cu–Ru pairs at 4.07 Å and all at 7.18 Å", "energy_meV_per_magnetic_atom": 12.2}, {"order": "Cu opposed to Ru (spins opposed in none of the Ru–Ru pairs at 4.05 Å, all of the Cu–Ru pairs at 4.07 Å and all at 7.18 Å)", "energy_meV_per_magnetic_atom": 14.5}, {"order": "spins opposed in all of the Ru–Ru pairs at 4.05 Å, all of the Cu–Ru pairs at 4.07 Å and half at 7.18 Å", "energy_meV_per_magnetic_atom": 59}]}, "structure": {"cell": {"a": 9.083, "c": 13.157}, "sites": [["Ba", "4e", 0, 0, 0.3545], ["Ba", "16i", 0.0975, 0.2939, 0.1425], ["Cu", "2a", 0, 0, 0], ["Ru", "8h", 0.2, 0.598, 0], ["O", "4c", 0, 0.5, 0], ["O", "4e", 0, 0, 0.151], ["O", "8h", 0.1053, 0.7864, 0], ["O", "8h", 0.3031, 0.395, 0], ["O", "16i", 0.0952, 0.2983, 0.3484]], "relaxed_in": "r²SCAN", "starting_structure": "a guess, made by putting other elements into another crystal's structure, and relaxing or resizing it with learned potentials"}, "ground_state": {"method": "r²SCAN", "program": "dft", "energy_above_hull_meV_per_atom": 3}, "notes_on_the_results": {"notes": ["By their coarse meshes of k-points, the list's energies can be several meV off.", "The polarisation is averaged over about 0.1 eV, and is negative since it favours the minority spin.", "The magnetic order is undecided, since the lowest states are too close to rank with confidence. One of them has a net moment of 5.0 μB per formula unit, and the values are for another. The pairs that O bridges at over 140° are Ru–O–Ru at 4.05 Å (180°); and Cu–O–Ru at 4.08 Å (180°).", "This is the lowest state found from 18 collinear starts. The list's distances and energies, per Cu or Ru atom, are from rougher runs with fewer k-points, on the structure to which parallel spins first relaxed. With the two compared states relaxed and with the full k-points, the best other state (spins opposed in half of the Ru–Ru pairs at 4.05 Å, 1/4 of Cu–Ru at 4.07 Å and 1/4 at 7.18 Å) lies 1.8 meV per Cu or Ru atom higher. The list leaves out further states, from +13.5 up.", "Parallel spins gain 6.0 meV per Cu or Ru atom on leaving the crystal's symmetry, under which the electrons share a degenerate level's orbitals equally. That comes from filling some of those orbitals rather than others, together with the distortion, and mostly from the filling if the atoms hardly move.", "A distortion to a lower symmetry shifts atoms by up to 0.02 Å, which is averaged out in the structure that is given. Before that averaging, Cu has 6 O (2 at 1.99, 2 at 2.14 and 2 at 2.19 Å); half of Ru has 6 O at 1.90 to 2.06 Å and half has 6 O at 1.93 to 2.07 Å.", "It is a half-metal, with its gap in the majority spin.", "The ground state leaves out spin–orbit coupling, which is strong on Ru, and can change or remove the moments, and with them the order and any gap."]}}